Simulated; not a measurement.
{"formula": "SrPd5As3", "space_group": "Cmcm", "property": "electric field gradients and quadrupole couplings", "method": {"name": "r²SCAN", "program": "dft", "known_error": "In our tests on 74 crystals, 83 quadrupole couplings of various elements lay typically 10% from the measured ones, and within 25% four times in five, though small ones can be far off."}, "notes": ["The gradients are for atoms at rest. Vzz is the tensor's principal value of largest size. A coupling is the size of eQVzz/h, for the isotope's tabulated quadrupole moment Q (Stone, IAEA, INDC(NDS)-0833, 2021). A site's number counts its element's sites in the structure's order."], "caution": "Some of these results are doubtful; see the notes after them.", "structure": {"cell": {"a": 3.955, "b": 13.101, "c": 12.866}, "sites": [["Sr", "4c", 0, 0.1527, 0.25], ["Pd", "4a", 0, 0, 0], ["Pd", "8f", 0, 0.2035, 0.5723], ["Pd", "8f", 0, 0.4453, 0.1453], ["As", "4c", 0, 0.8773, 0.25], ["As", "8f", 0, 0.3837, 0.5433]], "relaxed_in": "r²SCAN", "starting_structure": "a calculated one from the Alexandria database"}, "values": {"sites": {"Sr": {"Vzz_1e21_V_per_m2": 1.75, "asymmetry": 0.29, "isotope": "87Sr", "quadrupole_coupling_size_MHz": 12.9, "highest_NQR_line_MHz": 2.13}, "Pd1": {"Vzz_1e21_V_per_m2": null}, "Pd2": {"Vzz_1e21_V_per_m2": null}, "Pd3": {"Vzz_1e21_V_per_m2": null}, "As1": {"Vzz_1e21_V_per_m2": -1.47, "asymmetry": 0.29, "Vzz_axis": "along a", "isotope": "75As", "quadrupole_coupling_size_MHz": 11.1, "highest_NQR_line_MHz": 5.62}, "As2": {"Vzz_1e21_V_per_m2": 3.08, "asymmetry": 0.68, "Vzz_axis": "at 68° to its shortest bond (to Pd)", "isotope": "75As", "quadrupole_coupling_size_MHz": 23.1, "highest_NQR_line_MHz": 12.4}}}, "ground_state": {"method": "r²SCAN", "program": "dft", "energy_above_hull_meV_per_atom": 14, "magnetic_order": "none"}, "notes_on_the_results": {"notes": ["In 10²¹ V/m², Vzz comes out as −2.96 (asymmetry 0.80) at Pd1, +2.45 (asymmetry 0.22) at Pd2 and −2.42 (asymmetry 0.45) at Pd3. That isn't given as a value, since it's what is left of large parts that cancel, on which our codes have disagreed.", "By Löwdin's projections, As1's p orbital along the axis of Vzz holds 1.21 electrons, and the two across it 1.20 each on average; As2's p orbital along the axis of Vzz holds 1.21 electrons, and the two across it 1.22 each on average. These counts move charge from anions to cations, so they compare only between sites with like neighbours, and to about 0.03 electron. In our tests an imbalance of under 0.2 electron followed the gradient poorly.", "At Sr, a coarser mesh of k-points may change the gradient by up to a quarter, or by 0.04 × 10²¹ V/m² where it is small.", "Where the asymmetry is near 1, Vzz's sign and axis say little."]}, "run_times": {"this_property": ["r²SCAN single point with electric field gradients, 2 runs (18 atoms): 31 s (640 k-points) and 38 s (324 k-points) on 16 vCPUs.", "r²SCAN single point (18 atoms, 324 k-points): 66 s on 16 vCPUs (Intel Xeon).", "Together these used 36 vCPU-minutes."]}}